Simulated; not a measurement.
{"title": "Selective deposition: binding and first reactions of Mo(C₆H₆)₂ [bis(benzene)molybdenum] on AlN(0001), with NH₂ on three in four of the top Al atoms and NH₃ on the rest", "notation": "A star marks what is bound to the surface. ·H marks a molecule or ligand that has taken up a hydrogen. C₆H₆ is benzene.", "series": [{"series": "Selective deposition: Mo(C₆H₆)₂ [bis(benzene)molybdenum] on each surface", "what_changes": "the surface"}, {"series": "Selective deposition: each precursor on AlN(0001), with NH₂ on three in four of the top Al atoms and NH₃ on the rest", "what_changes": "the precursor"}], "method": {"slab": "The slab was cut from the bulk crystal, with 4 bilayers, and H on three in four of the back's N atoms, which fills its bands. The lowest 2 bilayers and those H are held. The best arrangements from annealing with the learned potential PET-MAD-S were at most 0.01 eV lower in DFT. For this record DFT relaxed all but the 57 held atoms of the slab's 144 (Al₄₈N₆₀H₃₆), in a periodic cell of 10.75 by 10.75 Å at 120° (1.00 nm²) that is 32.5 Å high.", "dft": "Plane-wave PAW DFT, with a cutoff of 510 eV (around which the plane waves fade out), the Γ point alone, Gaussian smearing of 0.01 eV and a dipole correction. Each gas is one molecule in a box, at the same cutoff. Structures were converged on r²SCAN+rVV10's own forces, to 0.03 eV/Å unless a doubt says otherwise, by our optimiser, in which a learned potential only chooses the next point. Each energy is then a single point with a search for lower electronic states, magnetic ones included. The values in HSE06-D3(BJ), optB88-vdW and rev-vdW-DF2 are such single points on r²SCAN+rVV10's structures, and not those methods' own minima or saddles. ωB97M-V was run only where r²SCAN+rVV10 gives the slab a gap of over 1.2 eV in all the states concerned.", "search_for_poses": "Poses of the whole molecule were proposed by the learned potential PET-MAD-S 1.6.0 and another learned potential, from 240 starts and by brief heating. DFT relaxed 7 of the lowest. The bound state is the lowest that stayed whole, of those and of the reactions' own starts, and a lower one may exist.", "search_for_reactions": "The sorts of reaction were chosen by rule, from the molecule's groups and the face's sites. Each was searched with the potential PET-MAD (PET-MAD-S 1.6, learned from r²SCAN without spin), with D3(BJ) added, from many docked starts at a few sites of each kind and from the lowest poses, by climbing from half-made bonds and by driving them. A second search with a learned potential proposed further paths. DFT followed the likeliest paths of the likeliest sorts, going by their tops and by how firmly their products are held. A product is its own path's, where one was joined, and a lower one may lie at another site. A saddle has a negative curvature in DFT, and was followed down on both sides. No barrier was searched for between the gas, the bound state and a path's own start. A lower path, or another reaction altogether, may exist.", "warnings": "The optimiser's points go through the program's interface for dynamics, which can warn of a trajectory's energy whenever the search jumps to an unrelated structure. A real change of electronic state at a given structure shows against its single point, and is then listed as a doubt.", "states": "All of these are r²SCAN+rVV10's, unless a key names another method. An atom's number is its place in the cell, and a bonded neighbour is any atom within about 1.3 times the sum of the covalent radii, which at a saddle can be a mere contact. Energies count from the surface before the step, with any arriving gas far away. An imaginary wavenumber is from DFT's curvature along a direction that the optimiser's model gave, so its size is a lower limit. Atoms' moments are Hirshfeld's. A slab's gap and edges are those of the whole thin slab at its k-points, surface states and underside included, so they aren't the material's own. Where a molecule has no bound empty level, its LUMO is a state of its box. The dipole is the whole cell's, and is positive where its positive end is on top. Positions are those of the molecule and the atoms that hold it, with the vacuum along +z."}, "known_errors": ["This method's transition states missed our check against measurements: r²SCAN+rVV10 put 18 of 19, mostly of small molecules on silicon and metals, lower against the gas than experiments do, and was off by 0.38 eV on average (76% of their mean size, or 3.7 decades in a rate at 250 °C), and rev-vdW-DF2 by 0.30 eV (59%). A second check judged r²SCAN+rVV10's mean errors by pass marks that we fixed beforehand. Its measurements are mostly of small molecules, and its desorptions mostly of weakly bound ones, near 200 K. The 55 free-energy barriers to desorption from metals were 22% off, mostly too high, which passes, but is no better than guessing one value for all (rev-vdW-DF2 was 30% off, mostly too low, and misses). Without Au and Ag r²SCAN+rVV10's error is 32%, which would miss. The 31 on bare oxides and graphite were 18% off, which passes (rev-vdW-DF2 was 29% off, and misses). The 20 prefactors of desorption were 1.5 decades off, mostly too high, which only just passes, but is no better than guessing one value for all. The 16 free-energy barriers to a first reaction on metals were 26% off, mostly too low, which misses (rev-vdW-DF2 was 26% off, mostly too low, and misses). The 14 free-energy barriers to a layer's decomposition on metals were 51% off, mostly too high, which misses, and is no better than guessing one value for all (rev-vdW-DF2 was 50% off, and misses). The worst was four times too high, in a perfect layer that left its fragments no free site, and 3 more layers gave no value. The 10 chances that a precursor reacts at a collision were 4.2 decades off, too high in 8, which misses, and is no better than guessing one value for all (rev-vdW-DF2 was 4.0 decades off, too high in 8, and misses). About half of those references are our estimates from the dose that saturates a face, whereas the calculation is for its best site. The 12 chances that H₂ or CH₄ reacts at a collision with a metal were 1.6 decades off, too high in 12, which passes (rev-vdW-DF2 was 1.0 decades off, too high in 10, and passes). The 43 full layers' densities were 27% off, which misses. On metals the outcome was right for 42 of 43 molecules that react on heating, and 18 of 27 that leave whole, which misses. Another 5 of its slowest cases hadn't ended. No rate was checked for a precursor of Mo, Ru or Hf, on a native oxide, or for any precursor on a layer.", "In r²SCAN+rVV10, 39 bound states moved by 0.02 eV on average (1% of the binding), and by 0.2 eV at most. The tops of 34 fastest reactions moved by 0.11 eV (11% of the barrier): four were lower by 0.1 to 0.5 eV, and three were higher, the worst by 0.8 and 1.2 eV. Once a slower reaction's top fell by 0.5 eV, which made it the fastest. Both searches share their potentials and their rules for sites, so they can miss the same path.", "Outside the rates, energies are electronic ones, extrapolated to no smearing, with no zero-point, thermal or entropy terms and no spin–orbit coupling. They hold for this slab and coverage, and the slab's size wasn't varied for this case.", "The face is one ideal slab, without steps, defects or impurities other than any that its description names, and it carries one such molecule in each cell.", "These are calculated steps on ideal slabs, and no forecast of whether or where a film grows, even where the methods agree. A rule that we built on such steps called 22 of 50 published cases of selective deposition rightly (44%), where always saying “no selectivity” gets 25."], "doubts": ["Some of these results are doubtful; see the notes after them."], "binding": {"value": {"quantity": "adsorption energy, which is negative where it binds. With its sign turned it's the barrier to desorption, if none lies in the way of adsorption", "eV": {"r²SCAN+rVV10": -0.62, "HSE06-D3(BJ)": -0.6, "optB88-vdW": -0.7, "rev-vdW-DF2": -0.52}, "agreement": "The slab's 4 methods with dispersion agree on the sign, and span 0.18 eV, or 29% of r²SCAN+rVV10's value."}, "relaxed_poses_above_the_lowest_in_r²SCAN+rVV10_eV": "0.00, 0.03, 0.06, 0.07, 1.73, 1.74, 1.92 (it reacted). These are the relaxations' own energies, before any search for a lower magnetic state.", "held_by": "no bond or hydrogen bond, going by distances", "shortest_distances_Å": {"its C to the face's H": 2.63}, "states": {"the surface alone": {"bonded_neighbours_Å": {"H120": "N119 1.01"}, "bader_charges_e": {"H120": 0.36}, "gap_eV": {"r²SCAN+rVV10": 2.88, "HSE06-D3(BJ)": 3.47}, "band_edges_from_the_vacuum_eV": {"r²SCAN+rVV10": {"highest_filled": -5.23, "lowest_empty": -2.35}, "HSE06-D3(BJ)": {"highest_filled": -5.87, "lowest_empty": -2.41}}, "dipole_e_Å": -0.86}, "the free molecule": {"bonded_neighbours_Å": {"Mo145": "12 C at 2.28 to 2.28", "C158": "H164 1.08, C163 1.42, C159 1.42, Mo145 2.28", "C163": "H169 1.08, C162 1.42, C158 1.42, Mo145 2.28"}, "bader_charges_e": {"Mo145": 1.01, "C158": -0.11, "C163": -0.11}, "homo_lumo_gap_eV": {"r²SCAN+rVV10": 1.88, "HSE06-D3(BJ)": 2.77}}, "the bound molecule": {"bonded_neighbours_Å": {"H120": "N119 1.01", "Mo145": "12 C at 2.27 to 2.28", "C158": "H164 1.08, C159 1.42, C163 1.42, Mo145 2.27", "C163": "H169 1.08, C158 1.42, C162 1.42, Mo145 2.27"}, "bader_charges_e": {"H120": 0.36, "Mo145": 1.02, "C158": -0.11, "C163": -0.12, "sum over the atoms from the gas": 0.02}, "gap_eV": {"r²SCAN+rVV10": 0.99, "HSE06-D3(BJ)": 1.49}, "dipole_e_Å": -0.86}}, "vibrations": {"method": "r²SCAN+rVV10, harmonic, with imaginary wavenumbers written as negative", "moving_atoms": "C12H12Mo", "zero_point_energy_less_the_reactants_eV": 0.01, "wavenumbers_per_cm": [3167, 3164, 3162, 3159, 3153, 3153, 3150, 3150, 3146, 3143, 3141, 3134, 1527, 1527, 1471, 1471, 1455, 1455, 1449, 1448, 1412, 1395, 1347, 1342, 1156, 1152, 1152, 1150, 1131, 1130, 1023, 1014, 1013, 1012, 1007, 1006, 982, 977, 925, 923, 922, 919, 876, 876, 850, 849, 827, 827, 800, 793, 638, 637, 637, 629, 603, 602, 466, 465, 437, 435, 381, 355, 353, 350, 349, 285, 127, 127, 43, 41, 34, 33, 13, 10, 5]}, "positions_Å": "N119 7.26 -3.00 16.91; H120 6.45 -2.93 17.50; Mo145 7.46 -3.25 21.83; C146 8.91 -3.29 23.60; C147 8.20 -4.52 23.58; C148 6.78 -4.51 23.60; C149 6.08 -3.28 23.64; C150 6.79 -2.06 23.65; C151 8.21 -2.06 23.63; H152 9.99 -3.30 23.57; H153 8.73 -5.46 23.53; H154 6.23 -5.45 23.58; H155 4.99 -3.28 23.65; H156 6.25 -1.12 23.67; H157 8.75 -1.13 23.64; C158 6.74 -1.98 20.09; C159 8.15 -1.99 20.07; C160 8.85 -3.23 20.04; C161 8.13 -4.45 20.03; C162 6.71 -4.44 20.05; C163 6.01 -3.20 20.08; H164 6.20 -1.04 20.12; H165 8.70 -1.06 20.08; H166 9.94 -3.24 20.03; H167 8.67 -5.39 20.02; H168 6.16 -5.37 20.06; H169 4.93 -3.19 20.10"}, "reactions": [{"sort": "loss of its C₆H₆ to the gas", "equation": "Mo(C₆H₆)₂ → Mo(C₆H₆)* + C₆H₆", "outcome": "DFT joined no sound path from the reactants to the product. Nor did it find a saddle near the proposed top.", "doubts": ["Some of these results are doubtful; see the notes after them."], "values": [{"quantity": "barrier, from the bound molecule to the constrained top", "eV": {"r²SCAN+rVV10": 2.27, "HSE06-D3(BJ)": 2.36, "optB88-vdW": 1.82, "rev-vdW-DF2": 2.06}, "agreement": "The slab's 4 methods with dispersion span 0.54 eV, or 24% of r²SCAN+rVV10's value."}, {"quantity": "energy of the constrained top, from the reactants apart", "eV": {"r²SCAN+rVV10": 1.65, "HSE06-D3(BJ)": 1.77, "optB88-vdW": 1.12, "rev-vdW-DF2": 1.54}, "agreement": "The slab's 4 methods with dispersion agree on the sign, and span 0.65 eV, or 39% of r²SCAN+rVV10's value."}, {"quantity": "reaction energy with the by-product in the gas, from the reactants apart", "eV": {"r²SCAN+rVV10": 0.97, "HSE06-D3(BJ)": 0.94, "optB88-vdW": 0.8, "rev-vdW-DF2": 0.94}, "agreement": "The slab's 4 methods with dispersion agree on the sign, and span 0.17 eV, or 18% of r²SCAN+rVV10's value."}], "notes": ["HSE06-D3(BJ)'s values are less sure, since the program warned of the surface after the step (gap may close, unstable filling)."], "states": [{"state": "the constrained top", "lengths_Å": {"Mo145–N110": 3.33, "Mo145–C146": 5.01, "Mo145–C147": 4.26, "Mo145–C148": 3.32, "Mo145–C149": 3.27, "Mo145–C150": 4.21, "Mo145–C151": 5.0}, "bonded_neighbours_Å": {"N110": "H112 1.01, H111 1.02, Al86 1.87", "Mo145": "N133 1.75, C161 2.17, C160 2.18, C162 2.20, C159 2.24, C163 2.24, C158 2.27", "C146": "H152 1.08, C147 1.39, C151 1.39", "C147": "H153 1.08, C146 1.39, C148 1.39", "C148": "H154 1.08, C147 1.39, C149 1.39", "C149": "H155 1.08, C150 1.39, C148 1.39", "C150": "H156 1.08, C151 1.39, C149 1.39", "C151": "H157 1.08, C150 1.39, C146 1.39"}, "bader_charges_e": {"N110": -1.53, "Mo145": 1.55, "C146": -0.02, "C147": -0.01, "C148": -0.03, "C149": -0.05, "C150": -0.02, "C151": -0.02}, "gap_eV": {"r²SCAN+rVV10": 2.01, "HSE06-D3(BJ)": 2.56}, "dipole_e_Å": -0.79}, {"state": "the surface after the step", "is": "a minimum", "lengths_Å": {"Mo145–N133": 2.28}, "bonded_neighbours_Å": {"N133": "H135 1.01, H134 1.02, Al93 1.87, Mo145 2.28", "Mo145": "C147 2.18, C151 2.19, C149 2.19, C148 2.23, C146 2.23, C150 2.23, N136 2.28, N133 2.28, N142 2.28"}, "bader_charges_e": {"N133": -1.49, "Mo145": 1.29}, "moments_muB": {"cell": 0.0, "Mo145": -0.48}, "gap_eV": {"r²SCAN+rVV10": 0.01, "HSE06-D3(BJ)": 0.01}, "dipole_e_Å": -0.27, "other_bonds_since_the_reactants": "N136–Mo145 and N142–Mo145 formed"}], "positions_Å": {"the constrained top": "Al86 -0.89 7.76 15.09; N110 -0.86 7.71 16.95; H111 0.01 8.06 17.36; H112 -1.58 8.28 17.39; N133 0.95 8.58 19.28; Mo145 -0.20 7.65 20.22; C146 1.50 12.31 20.97; C147 1.40 11.24 21.86; C148 0.24 10.47 21.90; C149 -0.82 10.76 21.04; C150 -0.72 11.83 20.16; C151 0.43 12.61 20.13; H152 2.40 12.92 20.94; H153 2.23 11.01 22.52; H154 0.16 9.66 22.62; H155 -1.74 10.18 21.09; H156 -1.55 12.07 19.50; H157 0.50 13.45 19.45; C158 -2.31 7.07 20.80; C159 -1.77 6.08 19.93; C160 -0.50 5.49 20.22; C161 0.23 5.88 21.39; C162 -0.32 6.86 22.28; C163 -1.59 7.46 21.97; H164 -3.25 7.56 20.55; H165 -2.30 5.81 19.03; H166 -0.06 4.79 19.52; H167 1.21 5.47 21.59; H168 0.24 7.18 23.14; H169 -1.97 8.25 22.61", "the surface after the step": "Al86 -0.89 7.77 15.08; N110 -0.92 7.91 16.92; H111 -0.53 7.29 17.62; H112 -1.64 8.48 17.36; Mo145 2.68 10.86 18.36; C146 1.24 10.82 20.07; C147 1.95 12.06 20.03; C148 3.38 12.11 20.06; C149 4.10 10.88 20.02; C150 3.43 9.62 20.06; C151 2.00 9.61 20.02; H152 0.16 10.80 20.11; H153 1.39 12.99 19.97; H154 3.90 13.06 20.11; H155 5.19 10.90 19.96; H156 3.99 8.69 20.12; H157 1.47 8.66 19.95"}, "notes_on_the_results": {"doubts": ["Its top is no saddle, but a structure on the way that stands in for one, so it's rough.", "The relaxation of the arriving gas ran out of steps, with a largest force of 0.07 eV/Å."]}}, {"sort": "addition of the face's N–H to its C₆H₆ ligand and its Mo", "equation": "N–H* + Mo(C₆H₆)₂ → N–Mo(C₆H₆)(C₆H₆·H)*", "outcome": "DFT joined no sound path from the reactants to the product. A further search near the proposed top found a saddle.", "doubts": ["Some of these results are doubtful; see the notes after them."], "values": [{"quantity": "barrier, from the bound molecule to the highest saddle", "eV": {"HSE06-D3(BJ)": 3.67, "optB88-vdW": 3.35, "rev-vdW-DF2": 3.41}}, {"quantity": "energy of the highest saddle, from the reactants apart", "eV": {"HSE06-D3(BJ)": 3.08, "optB88-vdW": 2.65, "rev-vdW-DF2": 2.89}}, {"quantity": "reaction energy with all the products on the surface, from the reactants apart", "eV": {"r²SCAN+rVV10": 1.67, "HSE06-D3(BJ)": 1.79, "optB88-vdW": 1.29, "rev-vdW-DF2": 1.61}, "agreement": "The slab's 4 methods with dispersion agree on the sign, and span 0.50 eV, or 30% of r²SCAN+rVV10's value."}], "states": [{"state": "the saddle", "lengths_Å": {"H134–C147": 1.37, "Mo145–N133": 2.34, "N133–H134": 1.59, "Mo145–C147": 2.24}, "imaginary_wavenumber_per_cm": 982, "bonded_neighbours_Å": {"N133": "H135 1.02, Al93 1.94, Mo145 2.34", "H134": "C147 1.37, Mo145 1.80", "Mo145": "H134 1.80, 8 C at 2.22 to 2.40, N133 2.34", "C147": "H153 1.09, H134 1.37, C148 1.46, C146 1.46, Mo145 2.24"}, "bader_charges_e": {"N133": -1.63, "H134": 0.17, "Mo145": 1.27, "C147": -0.2}, "gap_eV": {"r²SCAN+rVV10": 1.58, "HSE06-D3(BJ)": 1.92}, "dipole_e_Å": -0.94}, {"state": "the surface after the step", "is": "a minimum", "energy_eV": 1.67, "lengths_Å": {"H120–C146": 1.09, "Mo145–N119": 1.85, "N119–H120": 3.96, "Mo145–C146": 2.85}, "bonded_neighbours_Å": {"N119": "Mo145 1.85, Al89 1.90", "H120": "C146 1.09", "Mo145": "N119 1.85, C151 2.18, C150 2.27, C160 2.28, C147 2.30, C148 2.39, C161 2.43, C149 2.45", "C146": "H120 1.09, H152 1.10, C147 1.52, C151 1.52"}, "bader_charges_e": {"N119": -1.67, "H120": -0.05, "Mo145": 1.42, "C146": 0.07, "sum over the atoms from the gas": 0.23}, "gap_eV": {"r²SCAN+rVV10": 0.02, "HSE06-D3(BJ)": 0.22}, "band_edges_from_the_vacuum_eV": {"HSE06-D3(BJ)": {"highest_filled": -4.12, "lowest_empty": -3.9}}, "dipole_e_Å": -1.34, "other_bonds_since_the_reactants": "H121–N126 formed, and N119–H121, Mo145–C158, Mo145–C159, Mo145–C162 and Mo145–C163 parted"}], "notes_on_the_results": {"doubts": ["By the surface after the step, N119–H121 parted too. The energies include that.", "The relaxation of the arriving gas ran out of steps, with a largest force of 0.07 eV/Å."]}}], "rates": {"about": "Rates are by transition-state theory, from each named method's energies on r²SCAN+rVV10's structures, with a value for each temperature. The spread is the range of the methods' logarithms. rev-vdW-DF2 and optB88-vdW are close kin, so their agreement shows little. Gases are ideal, with their translation, rigid rotation, symmetry number and spin. Calculated vibrations are r²SCAN+rVV10's harmonic ones, of the whole molecule and of the surface's light atoms that it engages. A small imaginary one counts as real, and any under 50 cm⁻¹ is raised to that. Estimated vibrations come from a rule of ours, which turns a gas's rigid motions into soft vibrations and is fitted to calculated ones, so their prefactors are only typical ones. On 919 calculated states, most of them outside that fit, it misses the free energy's thermal part by 12% on average (about 13-fold in a rate at 280 °C), and by far more with bulky ligands, so it's shifted to match a like calculated state where there is one. Every site is taken to cover 0.2 nm², to match the calculated one, to ignore its neighbours and to trap each molecule that strikes it while it's empty. Desorption follows from that by detailed balance. “At once” marks a constant over kT/h, about 10¹³ s⁻¹, where this theory fails and no spread is given. A reaction's rate is how fast an unreacted site is converted for good, if that were its only reaction. A product can fall back until its by-product leaves, or until a further step uses it up, which is assumed to take a second. Only the time that a site spends unreacted is counted, so a rate can exceed that step's. The rate includes the wait for a molecule, so it can't exceed the collisions, and methods that all reach that limit may still differ on the barrier. Tunnelling, other conformers and a weakly bound molecule's free gliding are left out, so the spread isn't the whole error. These are single steps on an ideal face, and not rates of growth.", "celsius": [150, 250, 350, 450], "gas_pressure_Pa": 10, "log10_collisions_with_a_site_per_second": [4.2, 4.2, 4.1, 4.1], "the_whole_molecule": {"vibrations": "calculated", "entropy_of_adsorption_J_per_mol_K_at_250_C_and_1_bar": -157, "desorption": {"log10_prefactor_per_second_at_250_C": 16.1, "arrhenius_activation_energy_eV_at_250_C": {"r²SCAN+rVV10": 0.51, "rev-vdW-DF2": 0.41, "optB88-vdW": 0.59, "HSE06-D3(BJ)": 0.49}, "log10_rate_constant_per_second": {"r²SCAN+rVV10": [10.0, 11.2, 12.0, 12.5], "rev-vdW-DF2": [11.2, 12.1, 12.8, "at once"], "optB88-vdW": [9.0, 10.4, 11.3, 11.9], "HSE06-D3(BJ)": [10.3, 11.4, 12.2, 12.7], "spread": [2.2, 1.7, 1.5, null]}}, "log10_share_of_sites_taken_if_it_did_not_react": {"r²SCAN+rVV10": [-5.8, -7.1, -7.9, -8.4], "rev-vdW-DF2": [-7.0, -8.0, -8.6, -9.1], "optB88-vdW": [-4.8, -6.2, -7.2, -7.8], "HSE06-D3(BJ)": [-6.1, -7.3, -8.0, -8.6], "spread": [2.2, 1.8, 1.4, 1.3]}}, "reactions": [{"equation": "Mo(C₆H₆)₂ → Mo(C₆H₆)* + C₆H₆", "note": "A constrained structure stands in for its transition state, so its rate is rough.", "vibrations": "calculated and estimated", "over_its_transition_state_from_the_bound_molecule": {"log10_prefactor_per_second_at_250_C": 12.0, "arrhenius_activation_energy_eV_at_250_C": {"r²SCAN+rVV10": 2.27, "rev-vdW-DF2": 2.06, "optB88-vdW": 1.82, "HSE06-D3(BJ)": 2.36}, "log10_rate_constant_per_second": {"r²SCAN+rVV10": [-15.1, -9.9, -6.4, -3.8], "rev-vdW-DF2": [-12.6, -7.9, -4.7, -2.4], "optB88-vdW": [-9.7, -5.5, -2.7, -0.7], "HSE06-D3(BJ)": [-16.1, -10.8, -7.1, -4.5], "spread": [6.4, 5.3, 4.4, 3.8]}}, "log10_chance_that_a_colliding_molecule_reacts_before_it_leaves": {"r²SCAN+rVV10": [-25.1, -21.1, -18.4, -16.4], "rev-vdW-DF2": [-23.7, -20.0, -17.5, -15.6], "optB88-vdW": [-18.7, -15.9, -14.0, -12.6], "HSE06-D3(BJ)": [-26.4, -22.2, -19.3, -17.1], "spread": [7.7, 6.3, 5.3, 4.5]}, "log10_rate_per_site_per_second_if_it_were_the_only_reaction": {"r²SCAN+rVV10": [-20.9, -17.0, -14.3, -12.3], "rev-vdW-DF2": [-19.5, -15.9, -13.3, -11.5], "optB88-vdW": [-14.5, -11.8, -9.9, -8.5], "HSE06-D3(BJ)": [-22.2, -18.0, -15.2, -13.1], "spread": [7.7, 6.2, 5.3, 4.6]}}, {"equation": "N–H* + Mo(C₆H₆)₂ → N–Mo(C₆H₆)(C₆H₆·H)*", "note": "By r²SCAN+rVV10 at 250 °C its product mostly falls back, so its rate rests on the assumed further step, and would be higher if that is quicker.", "vibrations": "calculated and estimated", "over_its_transition_state_from_the_bound_molecule": {"log10_prefactor_per_second_at_250_C": 12.0, "log10_rate_constant_per_second": {"rev-vdW-DF2": [-28.6, -20.9, -15.6, -11.8], "optB88-vdW": [-27.9, -20.3, -15.1, -11.4], "HSE06-D3(BJ)": [-31.7, -23.4, -17.7, -13.6]}}, "log10_rate_per_site_per_second_if_it_were_the_only_reaction": {"r²SCAN+rVV10": [-30.4, -27.6, -25.6], "rev-vdW-DF2": [-35.6, -29.8, -27.1, -25.1], "optB88-vdW": [-32.8, -26.9, -24.5, -22.9], "HSE06-D3(BJ)": [-37.8, -31.5, -28.5, -26.4]}}]}, "notes_on_the_results": {"doubts": ["The slab is undoped, so the field of the crystal's spontaneous polarisation isn't screened by carriers. Its lowest empty level lies at its back, which narrows its gap and can take an adsorbate's electron.", "The relaxation of the free molecule ran out of steps, with a largest force of 0.07 eV/Å."]}, "run_times": ["placing of the adsorbate's starts, by geometry alone: 7 s on 4 vCPUs (Intel Xeon).", "relaxations with a learned potential, and not DFT, 2 runs (169 atoms): 1 to 41 s each on one shared H100.", "anneals by molecular dynamics, and relaxations with a learned potential, and not DFT, 3 runs (157 to 169 atoms): 38 to 74 s each on one shared H100.", "search for poses with the learned potential PET-MAD-S 1.6.0 and D3 (169 atoms): 1,877 s on 16 vCPUs (AMD EPYC).", "r²SCAN+rVV10 relaxation, with the learned potential PET-MAD choosing the steps, 14 runs (144 to 169 atoms): 23 to 635 s each on 16 vCPUs (AMD EPYC, Intel Xeon).", "r²SCAN+rVV10 single point, with a search for lower electronic states, 10 runs (144 to 169 atoms): 43 to 292 s each on 16 vCPUs (AMD EPYC, Intel Xeon).", "r²SCAN+rVV10 relaxation of a molecule in the DFT code, with the learned potential PET-MAD choosing the steps, 3 runs (12 to 25 atoms): 65 to 313 s each on 8 vCPUs (AMD EPYC, Intel Xeon).", "r²SCAN+rVV10 single point of a molecule in the DFT code, with a search for lower electronic states, 2 runs (12 to 25 atoms): 44 to 100 s each on 8 vCPUs (AMD EPYC, Intel Xeon).", "search for the step's paths with the learned potential PET-MAD and D3(BJ), 2 runs (169 atoms): 8,377 to 10,519 s each on 32 vCPUs (AMD EPYC).", "first guesses at the step's saddles with the learned potential PET-MAD and D3(BJ), 2 runs (169 atoms): 566 to 612 s each on 16 vCPUs (AMD EPYC, Intel Xeon).", "searches for saddles and their ends with a learned potential, and not DFT, 6 runs (169 atoms): 38 to 775 s each on one shared H100.", "turning groups about their bonds, with no energies, 2 runs: 3 to 5 s each on 4 vCPUs (AMD EPYC).", "checks of the proposed structures with the learned potential PET-MAD and D3(BJ), 2 runs (169 atoms): 997 to 1,302 s each on 8 vCPUs (AMD EPYC, Intel Xeon).", "r²SCAN+rVV10 search for saddles and their ends in the DFT code, with the learned potential PET-MAD choosing the steps, 2 runs (169 atoms): 4,880 to 12,031 s each on 32 vCPUs (AMD EPYC, Intel Xeon).", "search for the lowest product with the learned potential PET-MAD and D3(BJ), 2 runs (169 atoms): 853 to 941 s each on 16 vCPUs (AMD EPYC, Intel Xeon).", "r²SCAN+rVV10 search near a path's top in the DFT code, with the learned potential PET-MAD choosing the steps, 2 runs (169 atoms): 590 to 949 s each on 16 vCPUs (AMD EPYC, Intel Xeon).", "rev-vdW-DF2 single point, with a search for lower electronic states, 6 runs (144 to 169 atoms): 28 to 399 s each on 16 vCPUs (AMD EPYC, Intel Xeon).", "optB88-vdW single point, with a search for lower electronic states, 6 runs (144 to 169 atoms): 27 to 219 s each on 16 vCPUs (AMD EPYC, Intel Xeon).", "HSE06-D3(BJ) single point, with a search for lower electronic states, 5 runs (157 to 169 atoms): 146 to 483 s each on 16 vCPUs (AMD EPYC, Intel Xeon).", "ωB97M-V single point, with a search for lower electronic states, 2 runs (169 atoms): 1,390 to 1,694 s each on 16 vCPUs (Intel Xeon).", "rev-vdW-DF2 single point of a molecule in the DFT code, with a search for lower electronic states, 2 runs (12 to 25 atoms): 20 to 25 s each on 8 vCPUs (AMD EPYC, Intel Xeon).", "optB88-vdW single point of a molecule in the DFT code, with a search for lower electronic states, 2 runs (12 to 25 atoms): 20 to 25 s each on 8 vCPUs (AMD EPYC, Intel Xeon).", "HSE06-D3(BJ) single point of a molecule in the DFT code, with a search for lower electronic states (25 atoms): 9 s on one H200.", "HSE06-D3(BJ) single point of a molecule in the DFT code, with a search for lower electronic states (12 atoms): 29 s on 8 vCPUs (Intel Xeon).", "HSE06-D3(BJ) single point, with a search for lower electronic states (144 atoms): 23 s on one H200.", "r²SCAN+rVV10 force constants by finite differences in the DFT code, 9 runs (144 to 169 atoms): 154 to 2,451 s each on 16 vCPUs (AMD EPYC, Intel Xeon).", "r²SCAN+rVV10 force constants by finite differences in the DFT code, 2 runs (12 to 25 atoms): 390 to 1,210 s each on 8 vCPUs (Intel Xeon)."]}